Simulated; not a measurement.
{"formula": "BaSr4O5", "space_group": "C2/m", "property": "phonon spectrum", "method": {"name": "harmonic phonons by finite displacements in r²SCAN", "program": "The DFT code for the forces and phonopy 4.13 for the interpolation, with our own scripts for the force constants and sums", "known_error": "In our tests of r²SCAN on insulators without moments, the highest optical frequency at Γ, without any longitudinal shift, was typically 1.3% from the measured one (91 crystals) and the entropy at 298 K 1.2% (62), with nine in ten within about 6 and 4%, but one soft polar mode was 30% too low."}, "notes": ["The force constants are from frozen waves at 14 distinct wavevectors, on a superlattice that is at least 14 Å across.", "The LO–TO splitting is from Born charges and ε∞ found by perturbation theory with r²SCAN.", "The optical frequencies at Γ are without the shift of the longitudinal modes.", "The sums over the modes are given whether or not the crystal survives to each temperature, and leave out anharmonicity and thermal expansion.", "An instability between the calculated wavevectors could be missed, as could a weak one to a uniform strain.", "The Debye temperature is that of a Debye spectrum with the same mean frequency, and can lie far from the usual one, which rests on the sound waves.", "The dispersion's lines are in the reciprocal axes of the conventional cell, and run from Γ up to the wave that doubles the primitive cell. A point with * is interpolated, which is least sure for the lowest branches, and can make a real mode imaginary. At ζ = 0 the longitudinal modes have their shift for that direction.", "Wavevectors q are in the reciprocal axes of the conventional cell.", "The remaining notes are on the crystal's structure and ground state.", "The gap in r²SCAN is typically 20 to 30% too narrow, by our tests."], "structure": {"cell": {"a": 12.295, "b": 3.698, "c": 9.095, "beta": 119.55}, "sites": [["Ba", "2a", 0, 0, 0], ["Sr", "4i", 0.1982, 0, 0.7963], ["Sr", "4i", 0.399, 0, 0.5952], ["O", "2c", 0, 0, 0.5], ["O", "4i", 0.2038, 0, 0.309], ["O", "4i", 0.3943, 0, 0.108]], "relaxed_in": "r²SCAN", "starting_structure": "a calculated one from the Alexandria database"}, "values": {"has_imaginary_modes": false, "highest_frequency_cm-1": 465, "optical_frequencies_at_gamma_cm-1": [78, 97, 105, 106, 108, 116, 117, 132, 167, 168, 176, 182, 183, 197, 201, 215, 246, 247, 250, 252, 268, 270, 279, 379, 382, 390, 411], "highest_longitudinal_frequency_at_gamma_cm-1": 465, "frequencies_at_zone_boundary_cm-1": {"q = (0, 0, 1/2)": [54, 58, 62, 65, 93, 94, 106, 107, 107, 117, 143, 152, 172, 178, 193, 196, 205, 212, 223, 246, 251, 257, 260, 279, 286, 342, 345, 420, 432, 459], "q = (1, 0, 1/2)": [63, 72, 75, 84, 89, 89, 104, 107, 113, 120, 138, 140, 158, 177, 190, 199, 208, 211, 228, 231, 238, 242, 251, 271, 274, 342, 368, 420, 430, 453], "q = (1, 0, 0)": [65, 74, 85, 86, 87, 87, 91, 104, 116, 120, 147, 154, 172, 177, 183, 204, 206, 207, 217, 231, 241, 252, 255, 258, 270, 297, 418, 422, 426, 452], "q = (1/2, 1/2, 1/2)": [84, 89, 99, 107, 115, 126, 126, 130, 133, 147, 157, 172, 176, 182, 214, 217, 218, 238, 239, 253, 255, 264, 267, 280, 294, 311, 318, 358, 372, 426], "q = (1/2, 1/2, 0)": [85, 91, 103, 104, 114, 118, 123, 124, 134, 144, 166, 177, 186, 187, 197, 201, 221, 224, 244, 252, 253, 258, 270, 271, 288, 298, 356, 359, 395, 407]}, "dispersion_cm-1": {"(ζ, 0, 0)": {"ζ = 0": [0, 0, 0, 78, 97, 105, 106, 108, 116, 117, 132, 167, 176, 181, 183, 186, 201, 215, 246, 246, 247, 250, 264, 268, 279, 373, 382, 388, 411, 464], "ζ = 1/2": [45, 47, 77, 80, 86, 96, 102, 105, 116, 120, 127, 170, 172, 181, 191, 192, 196, 211, 234, 238, 246, 251, 258, 262, 275, 325, 398, 403, 431, 460], "ζ = 1": [65, 74, 85, 86, 87, 87, 91, 104, 116, 120, 147, 154, 172, 177, 183, 204, 206, 207, 217, 231, 241, 252, 255, 258, 270, 297, 418, 422, 426, 452]}, "(0, ζ, 0)": {"ζ = 0": [0, 0, 0, 80, 97, 105, 106, 108, 116, 117, 132, 167, 168, 176, 182, 197, 201, 215, 235, 246, 250, 252, 268, 270, 279, 379, 382, 390, 411, 456], "ζ = 1/2": [85, 91, 99, 108, 116, 118, 126, 128, 135, 138, 162, 172, 181, 194, 201, 212, 222, 236, 242, 249, 249, 257, 276, 277, 286, 306, 310, 381, 394, 407], "ζ = 1": [65, 74, 85, 86, 87, 87, 91, 104, 116, 120, 147, 154, 172, 177, 183, 204, 206, 207, 217, 231, 241, 252, 255, 258, 270, 297, 418, 422, 426, 452]}, "(0, 0, ζ)": {"ζ = 0": [0, 0, 0, 78, 97, 105, 106, 108, 116, 117, 132, 167, 176, 177, 183, 195, 201, 215, 237, 246, 247, 250, 268, 268, 279, 372, 382, 390, 411, 464], "ζ = 1/4*": [31, 33, 57, 74, 84, 98, 103, 106, 115, 129, 138, 158, 170, 182, 187, 191, 210, 211, 228, 247, 250, 251, 265, 276, 279, 355, 360, 410, 423, 462], "ζ = 1/2": [54, 58, 62, 65, 93, 94, 106, 107, 107, 117, 143, 152, 172, 178, 193, 196, 205, 212, 223, 246, 251, 257, 260, 279, 286, 342, 345, 420, 432, 459]}}, "density_of_states": {"bin_width_cm-1": 25, "percent_of_modes": [0, 1, 3, 10, 13, 8, 8, 8, 7, 10, 11, 5, 2, 2, 3, 3, 4, 2, 1]}, "mean_frequency_cm-1": 208, "mean_frequency_by_element_cm-1": {"Ba": 105, "Sr": 140, "O": 284}, "debye_temperature_of_the_mean_frequency_K": 400, "widest_gap_cm-1": 0, "zero_point_energy_meV_per_atom": 38.7, "vibrational_free_energy_meV_per_atom": {"50 K": 38, "100 K": 36, "200 K": 20, "298 K": -5, "600 K": -125, "1000 K": -343}, "vibrational_entropy_J_per_K_mol_atoms": {"50 K": 2.3, "100 K": 8.7, "200 K": 20.5, "298 K": 29.1, "600 K": 45.7, "1000 K": 58.2}, "isochoric_heat_capacity_J_per_K_mol_atoms": {"50 K": 5.4, "100 K": 13.3, "200 K": 20.3, "298 K": 22.6, "600 K": 24.3, "1000 K": 24.7}, "isochoric_specific_heat_at_298_K_J_per_g_K": 0.398, "mean_on_site_force_constant_N_per_m": {"Ba": 107, "Sr": 115, "O": 81}, "rms_displacement_along_one_axis_at_298_K_Å": {"Ba": 0.084, "Sr": 0.08, "O": 0.093}, "rms_displacement_along_one_axis_at_0_K_Å": {"Ba": 0.037, "Sr": 0.04, "O": 0.064}, "rms_displacement_by_axis_at_298_K_Å": {"Ba": {"a": 0.085, "b": 0.085, "c": 0.084}, "Sr": {"a": 0.08, "b": 0.08, "c": 0.081}, "O": {"a": 0.093, "b": 0.093, "c": 0.093}}}, "ground_state": {"method": "r²SCAN", "program": "dft", "energy_above_hull_meV_per_atom": 17, "magnetic_order": "none"}, "notes_on_the_results": {"notes": ["The zone's boundary is listed only where a wave doubles the cell. The softest mode there has 71% of its kinetic energy on Ba and 24% on Sr, and moves the atoms mostly along b. Ba moves furthest.", "The spectrum has no gap wider than 6 cm⁻¹."]}, "run_times": {"this_property": ["r²SCAN single point, 25 runs (10 atoms, 128 k-points): 19 to 28 s each on 4 vCPUs (AMD EPYC), summing to 9.4 min.", "r²SCAN single point, 51 runs (20 atoms, 64 k-points): 11 to 18 s each on 16 vCPUs (AMD EPYC), summing to 12 min.", "r²SCAN single point, 112 runs: from 8 s (20 atoms, 64 k-points) to 44 s (40 atoms, 32 k-points) on 16 vCPUs, summing to 47 min.", "r²SCAN DFPT permittivity and Born charges with their ground state (10 atoms, 54 k-points, further k-points of its own for the field's response): 11 s on 16 vCPUs (AMD EPYC).", "phonopy, phonon spectrum and thermal properties from given force constants (10 atoms): 5 s on 4 vCPUs (AMD EPYC).", "phonopy, phonon density of states from given force constants (10 atoms): 3 s on 4 vCPUs (AMD EPYC).", "phonopy, phonon dispersion from given force constants (10 atoms): 2 s on 4 vCPUs (AMD EPYC).", "Together these used 16 vCPU-hours."]}}